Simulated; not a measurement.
{"formula": "Y4Sb3", "space_group": "I-43d", "property": "magnetic ground state among collinear orders", "method": {"name": "r²SCAN+rVV10", "program": "dft", "known_error": "On metals with no moment on V to Ni or in an f shell in our tests, it told rightly whether a magnet has a net moment or is an antiferromagnet in 4 of 7, gave moments to 7 of 18 that have no magnetic order, and made weak magnets' moments several times too large. Its competing phases and elements may have used one too. Put on one zero, their energies agreed within 0.13 meV per atom in nine of ten, but about one magnetic run in fifty ended in another state."}, "notes": ["The moments are spins alone, and a site's is that within a sphere whose radius is about 0.4 of its atom's shortest bond.", "The values with spin–orbit coupling rest on a further run, with no atom moved and the spins started along c. All the others leave it out."], "caution": "Some of these results are doubtful; see the notes after them.", "structure": {"cell": {"a": 9.19}, "sites": [["Y", "16c", 0.0724, 0.0724, 0.0724], ["Sb", "12a", 0.375, 0, 0.25]], "relaxed_in": "r²SCAN+rVV10", "starting_structure": "a calculated one from the Materials Project"}, "values": {"magnetic_order": "ferromagnetic", "kind_of_order_is_decided_in_this_method": true, "net_moment_μB_per_formula_unit": 2.6, "magnetisation_T": 0.16, "site_moments_μB": {"Y": 0.3, "Sb": -0.03}, "spin_polarisation_at_fermi_level_percent": -27, "with_spin_orbit": {"sizes_of_spin_moments_μB": {"Y": 0.29}, "net_spin_moment_μB_per_formula_unit": 2.52}, "without_it_on_the_same_k_points": {"sizes_of_spin_moments_μB": {"Y": 0.29}, "net_spin_moment_μB_per_formula_unit": 2.52}, "list_of_orders": [{"order": "parallel spins", "energy_meV_per_magnetic_atom": 0}, {"order": "spins opposed in 1/7 of the Y–Y pairs at 3.52 Å (0.2 μB on only 1/4 of the Y)", "energy_meV_per_magnetic_atom": 11.4}, {"order": "no moments", "energy_meV_per_magnetic_atom": 11.4}]}, "ground_state": {"method": "r²SCAN+rVV10", "program": "dft", "energy_above_hull_meV_per_atom": 34}, "notes_on_the_results": {"notes": ["By their coarse meshes of k-points, the list's energies can be several meV off.", "The polarisation is averaged over about 0.1 eV, and is negative since it favours the minority spin.", "DFT often gives a metal weak moments that the real one lacks, so this one's may not be real.", "This is the lowest state found from eight collinear starts. The list's distances and energies, per Y, are from rougher runs with fewer k-points, on the structure relaxed from parallel spins.", "It isn't a half-metal: the minority spin has a gap of 0.79 eV, but the Fermi level lies 0.09 eV above it."]}}